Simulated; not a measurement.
{"formula": "MgZnAl4", "space_group": "Pmmm", "property": "orbital make-up of the electronic states", "method": {"name": "r²SCAN, with Löwdin's projections of the states", "program": "our DFT code", "known_error": "In our tests on 61 crystals, our DFT code and VASP agreed within 0.05 eV on a centre and 1 point on a share nine times in ten, but another choice of orbitals often changes a share by 10 to 60% of itself, and typically moves a centre by 0.1 eV, or by 0.3 for an early metal's d and 0.7 for a metal's p."}, "notes": ["Our DFT code projects the states on free atoms' orbitals, made orthogonal by Löwdin's method, and our own script averages over energy, so counts and shares are approximate.", "A shell's centre is the mean energy of the middle 80% of its filled states, over all its element's atoms, and its marks are the means around their 10% and 90% points. Its count includes its share of the bonds, so a formally empty shell has one too.", "In our tests against measurement (in arXiv:1505.05245 and arXiv:2007.11150), r²SCAN put the d states of Zn and Cd 1.6 to 3.2 eV too high.", "Energies are from the Fermi level, and states are counted down to −17 eV. A shell may have gaps between its marks, so its centre is a mean and needn't be a level. Weight in a distant band can pull a mark far out, and the centre too.", "Densities of states are of both spins, and are converged to about 5%, except beside narrow peaks and in dips. Those at the Fermi level are averaged over about 0.1 eV, so beside a steep edge they take in its tail."], "caution": "Some of these results are doubtful; see the notes after them.", "values": {"filled_shells": {"Zn 3d": {"electrons_per_atom": 9.9, "centre_eV": -7.9, "lower_mark_eV": -8.2, "upper_mark_eV": -7.4}, "Al 3p": {"electrons_per_atom": 2.4, "centre_eV": -4.06, "lower_mark_eV": -8.4, "upper_mark_eV": -0.8}}, "states_at_the_fermi_level_per_eV_per_atom": 0.37, "mean_states_per_eV_per_atom_in_ranges_from_the_fermi_level": {"−1.5 to 0 eV": 0.34, "−0.3 to 0 eV": 0.35, "0 to 0.3 eV": 0.37, "0 to 1.5 eV": 0.37}, "shares_at_the_fermi_level_percent": {"Al 3p": 57, "Zn 3d": 1, "the rest": 42}, "states_at_the_fermi_level_per_eV_per_atom_of_its_element": {"Zn 3d": 0.015, "Al 3p": 0.32}}, "structure": {"cell": {"a": 2.913, "b": 3.987, "c": 8.655}, "sites": [["Mg", "1a", 0, 0, 0], ["Zn", "1h", 0.5, 0.5, 0.5], ["Al", "2q", 0, 0, 0.341], ["Al", "2t", 0.5, 0.5, 0.1837]], "relaxed_in": "r²SCAN", "starting_structure": "a calculated one from the Alexandria database"}, "ground_state": {"method": "r²SCAN", "program": "our DFT code", "energy_above_hull_meV_per_atom": 83, "magnetic_order": "none"}, "notes_on_the_results": {"notes": ["Within 1.5 eV of the Fermi level the density of states, per eV and atom and averaged over about 0.1 eV, is highest (0.41) at +1.45 eV. Within 1.5 eV of the Fermi level it is lowest (0.32) at −1.05 eV.", "The rest of the states lies in shells that aren't named, such as most elements' outer s, or in no orbital, as between the atoms. At the Fermi level it is so large that the named shells are a poor description. Most metals' empty p shells aren't projected on, so their neighbours' counts and shares take in part of that weight."]}, "run_times": {"this_property": ["Our DFT code, r²SCAN single point with density of states (6 atoms, 432 k-points, 2,992-point k-mesh for the density of states): 11 s on 16 vCPUs (Intel Xeon)."]}}